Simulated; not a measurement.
{"formula": "InOF", "space_group": "Fddd", "property": "pair of antisites", "of": {"defect": "F and O on each other's sites", "charge": 0}, "method": {"name": "r²SCAN supercell, relaxed in a fixed cell", "program": "dft", "known_error": "It wasn't checked against measurement; in our tests larger cells changed it by up to 0.52 eV, and may change it by more where the two atoms aren't neighbours or leave their sites."}, "notes": ["Two nearby atoms of unlike elements, from among F and O, were exchanged in a supercell of 72 atoms that repeats every 10.2 Å, and all atoms were relaxed in the fixed cell.", "Only the neutral defect was calculated, though in a crystal with a gap a charged one may cost less.", "The remaining notes are on the crystal's structure and ground state.", "The gap of an oxide of Zn, Cd, In or tetravalent Sn in r²SCAN is often half the real one."], "structure": {"origin_choice": 2, "cell": {"a": 7.06, "b": 8.392, "c": 10.224}, "sites": [["In", "16f", 0.125, 0.4246, 0.125], ["O", "16g", 0.125, 0.125, 0.4884], ["F", "16c", 0, 0, 0]], "relaxed_in": "r²SCAN", "starting_structure": "a measured one from the Crystallography Open Database"}, "values": {"energy_to_exchange_two_nearby_atoms_eV": 0.77}, "ground_state": {"method": "r²SCAN", "program": "dft", "energy_above_hull_meV_per_atom": 0, "magnetic_order": "none"}, "notes_on_the_results": {"notes": ["The cheapest pair is F–O (2.85 Å), whose exchange takes 0.77 eV.", "The mean distance to the atoms that were nearest to each site goes from 2.14 to 2.09 Å with O on F's site (2 In) and from 2.17 to 2.31 Å with F on O's site (4 In, which end at 2.16 to 2.51 Å). The distances that shorten by 0.4 Å or more, to under 3.6 Å, are 1 In–O from 3.01 to 2.14 Å, 5 F–In from 3.01 to 2.54 Å, 1 F–In from 3.89 to 3.36 Å, 1 F–F from 3.27 to 2.80 Å, 1 O–O from 3.91 to 3.29 Å and 1 F–O from 3.91 to 3.43 Å. One O atom moves by 0.7 Å.", "The crystal's gap in r²SCAN is 2.14 eV, and the swap leaves no level deep in it, and no free electrons or holes. Its filled levels lie up to about 0.2 eV above the valence band.", "A learned potential (PET-OMat) finds the crystal itself ready to distort, which may be its own error, so DFT started from the undistorted crystal. Other minima weren't looked for, and one may be lower. Also relaxed: F–O (2.80 Å), 0.14 eV higher. The relaxation kept any symmetry that the pair has, which may be all that stops its atoms from going back."]}, "run_times": {"this_property": ["The learned potential PET-OMat, relaxations of a supercell with an antisite pair (72 atoms, 2 defect positions): 54 s on 16 vCPUs (AMD EPYC).", "r²SCAN relaxation in a fixed cell, 3 runs (72 atoms, 9 k-points): from 28 s (6 steps) to 41 s (7 steps) on 16 vCPUs (AMD EPYC), summing to 1.7 min.", "r²SCAN single point, 7 runs (72 atoms): from 32 s (9 k-points, spin-polarised) to 52 s (3×3×3 k-mesh) on 16 vCPUs (AMD EPYC), summing to 4.6 min.", "r²SCAN single point, 2 runs (12 atoms): 7 s (54 k-points) and 14 s (162 k-points) on 4 vCPUs (AMD EPYC).", "Together these used 1.9 vCPU-hours.", "Its runs, timed or not, include those on the perfect crystal."]}}